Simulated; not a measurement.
{"formula": "Pd4Cu3Al2", "space_group": "P-3m1", "property": "relaxed structure and formation energy", "method": {"name": "r²SCAN", "program": "dft", "known_error": "On alloys and other crystals with few anions or none in our tests, it missed measured formation enthalpies by 0.05 eV per atom and volumes by 1.5% on average. Its competing phases and elements may have used any of our builds. Put on one zero, their energies agreed within 0.13 meV per atom in nine of ten, but about one magnetic run in fifty ended in another state."}, "notes": ["A learned potential took the relaxation's first steps, and DFT finished it. No distortion of lower symmetry was looked for, except any that an order of spins or orbitals brings, so the crystal may be unstable against one.", "The hull is built from a list of measured and predicted phases of these elements, in the same method. Most of those were relaxed by a learned potential and then loosely by DFT, which in a few left the potential's cell as it was.", "In our tests the cohesive energies of 22 transition metals missed by 0.4 eV per atom on average, and a compound carries its elements' errors in proportion.", "The states at the Fermi level are averaged over about 0.1 eV.", "A label such as Pd1 counts that element's sites, in the structure's order.", "The formation energy is relative to fcc Pd (ferromagnetic in r²SCAN, unlike the real metal; the moments lower that metal by about 10 meV per Pd atom), fcc Cu and fcc Al.", "Our list of phases has no other structure of this formula, so none was compared."], "structure": {"cell": {"a": 4.195, "c": 7.898}, "sites": [["Pd", "2c", 0, 0, 0.3243], ["Pd", "2d", "1/3", "2/3", 0.1112], ["Cu", "1a", 0, 0, 0], ["Cu", "2d", "1/3", "2/3", 0.4598], ["Al", "2d", "1/3", "2/3", 0.7779]], "relaxed_in": "r²SCAN", "before_relaxation": {"source": "a calculated one from the Alexandria database", "space_group": "P-3m1", "cell": {"a": 4.242, "c": 8.001}, "sites": [["Pd", "2c", 0, 0, 0.3239], ["Pd", "2d", "1/3", "2/3", 0.1124], ["Cu", "1a", 0, 0, 0], ["Cu", "2d", "1/3", "2/3", 0.4617], ["Al", "2d", "1/3", "2/3", 0.7796]]}}, "values": {"formation_energy_eV_per_atom": -0.538, "energy_above_hull_meV_per_atom": 30, "cohesive_energy_eV_per_atom": 4.46, "band_gap_eV": 0.0, "states_at_fermi_level_per_eV_per_atom": 0.19, "unenhanced_sommerfeld_coefficient_mJ_per_K2_per_mol_of_atoms": 0.44, "density_g_per_cm3": 9.25, "volume_Å3_per_atom": 13.37, "magnetic_order": "none", "dimensions_of_bonding": 3, "is_polar": false, "nearest_neighbours_Å": {"Cu–Cu": 2.5, "Cu–Al": 2.51, "Pd–Al": 2.55, "Pd–Cu": 2.56}, "neighbours": {"Pd1": "3 Al at 2.55 Å, 7 Cu (1 at 2.56, 3 at 2.65 and 3 at 2.96 Å) and 4 Pd (1 at 2.78 and 3 at 2.95 Å)", "Pd2": "4 Al (3 at 2.58 and 1 at 2.63 Å), 4 Cu (3 at 2.58 and 1 at 2.75 Å) and 6 Pd (3 at 2.95 and 3 at 2.99 Å)", "Cu1": "8 Pd (2 at 2.56 and 6 at 2.58 Å) and 6 Al at 2.99 Å", "Cu2": "3 Cu at 2.50 Å, 1 Al at 2.51 Å and 7 Pd (3 at 2.65, 1 at 2.75 and 3 at 2.96 Å)", "Al": "7 Cu (1 at 2.51, 3 at 2.99 and 3 at 3.06 Å) and 7 Pd (3 at 2.55, 3 at 2.58 and 1 at 2.63 Å)"}, "lowest_mixture_of_other_formulas": [{"formula": "Pd2CuAl", "space_group": "I4/mmm", "share_of_atoms": 0.889, "formation_energy_eV_per_atom": -0.64, "structure_is_from": "OQMD"}, {"formula": "Cu", "share_of_atoms": 0.111}], "energy_above_that_mixture_meV_per_atom": 30}, "notes_on_the_results": {"notes": ["The relaxed crystal is itself among the listed phases, one from Alexandria.", "No lower state came from starting with parallel spins."]}, "run_times": {"relaxation_and_ground_state": ["The learned potential PET-MAD, first guess at the structure, which DFT may not use (9 atoms): 16 s on 4 vCPUs (AMD EPYC).", "r²SCAN single point, 5 runs (9 atoms): from 7 s (375 k-points, light settings) to 18 s (972 k-points) on 4 vCPUs (AMD EPYC), summing to 60 s.", "r²SCAN relaxation (9 atoms, 375 k-points, 5 steps): 7 s on 16 vCPUs (AMD EPYC).", "r²SCAN single point with band energies (9 atoms, 450 k-points, bands at 202 k-points): 9 s on 16 vCPUs (AMD EPYC).", "Together these used 9.3 vCPU-minutes."]}}